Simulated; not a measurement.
{"formula": "InSbO4", "space_group": "Cmmm", "property": "phonon spectrum", "method": {"name": "harmonic phonons by finite displacements in r²SCAN", "program": "The DFT code for the forces and phonopy 4.13 for the interpolation, with our own scripts for the force constants and sums", "known_error": "In our tests of r²SCAN on insulators without moments, the highest optical frequency at Γ, without any longitudinal shift, was typically 1.3% from the measured one (91 crystals) and the entropy at 298 K 1.2% (62), with nine in ten within about 6 and 4%, but one soft polar mode was 30% too low."}, "notes": ["The force constants are from frozen waves at 8 distinct wavevectors, on a superlattice that is at least 11 Å across.", "The LO–TO splitting is from Born charges and ε∞ found by perturbation theory with r²SCAN.", "The optical frequencies at Γ are without the shift of the longitudinal modes.", "The sums over the modes are given whether or not the crystal survives to each temperature, and leave out anharmonicity and thermal expansion.", "An instability between the calculated wavevectors could be missed, as could a weak one to a uniform strain.", "The Debye temperature is that of a Debye spectrum with the same mean frequency, and can lie far from the usual one, which rests on the sound waves.", "The dispersion's lines are in the reciprocal axes of the conventional cell, and run from Γ up to the wave that doubles the primitive cell. A point with * is interpolated, which is least sure for the lowest branches, and can make a real mode imaginary. At ζ = 0 the longitudinal modes have their shift for that direction.", "Wavevectors q are in the reciprocal axes of the conventional cell.", "The values leave out spin–orbit coupling.", "The remaining notes are on the crystal's structure and ground state.", "The gap of an oxide of Zn, Cd, In or tetravalent Sn in r²SCAN is often half the real one."], "structure": {"cell": {"a": 6.657, "b": 6.964, "c": 3.187}, "sites": [["In", "2a", 0, 0, 0], ["Sb", "2c", 0.5, 0, 0.5], ["O", "4h", 0.2083, 0, 0.5], ["O", "4i", 0, 0.3173, 0]], "relaxed_in": "r²SCAN", "starting_structure": "a calculated one from the Open Quantum Materials Database"}, "values": {"has_imaginary_modes": false, "highest_frequency_cm-1": 811, "optical_frequencies_at_gamma_cm-1": [102, 145, 184, 227, 259, 351, 371, 429, 447, 453, 543, 551, 626, 673, 764], "highest_longitudinal_frequency_at_gamma_cm-1": 811, "frequencies_at_zone_boundary_cm-1": {"q = (1, 0, 0)": [69, 78, 93, 133, 177, 196, 228, 305, 305, 404, 452, 455, 459, 520, 570, 672, 698, 789], "q = (1, 0, 1/2)": [95, 97, 146, 208, 218, 235, 272, 272, 286, 327, 498, 513, 518, 526, 565, 646, 677, 741], "q = (1/2, 1/2, 0)": [101, 116, 133, 137, 178, 182, 199, 264, 354, 374, 413, 444, 504, 514, 566, 636, 744, 794], "q = (0, 0, 1/2)": [112, 133, 146, 218, 219, 248, 265, 290, 296, 318, 511, 512, 555, 579, 589, 649, 660, 729], "q = (1/2, 1/2, 1/2)": [115, 122, 123, 173, 209, 233, 280, 282, 315, 334, 482, 482, 517, 552, 594, 664, 677, 739]}, "dispersion_cm-1": {"(ζ, 0, 0)": {"ζ = 0": [0, 0, 0, 102, 145, 184, 259, 266, 371, 391, 429, 447, 453, 543, 551, 626, 764, 811], "ζ = 1/4*": [28, 50, 101, 118, 139, 185, 249, 263, 364, 390, 416, 449, 472, 536, 554, 626, 757, 811], "ζ = 1/2*": [54, 92, 123, 150, 176, 188, 200, 271, 347, 392, 411, 453, 495, 517, 561, 632, 741, 807], "ζ = 3/4*": [72, 101, 120, 124, 172, 193, 220, 286, 326, 399, 427, 453, 489, 514, 567, 651, 719, 796], "ζ = 1": [69, 78, 93, 133, 177, 196, 228, 305, 305, 404, 452, 455, 459, 520, 570, 672, 698, 789]}, "(0, ζ, 0)": {"ζ = 0": [0, 0, 0, 102, 145, 227, 241, 299, 351, 371, 429, 447, 453, 543, 626, 673, 675, 764], "ζ = 1/4*": [29, 34, 76, 115, 143, 224, 228, 300, 338, 380, 426, 452, 454, 541, 609, 672, 687, 768], "ζ = 1/2*": [52, 64, 138, 142, 142, 178, 231, 301, 321, 392, 432, 453, 461, 534, 587, 672, 699, 777], "ζ = 3/4*": [65, 85, 117, 134, 167, 183, 230, 303, 309, 401, 444, 455, 461, 525, 574, 672, 700, 785], "ζ = 1": [69, 78, 93, 133, 177, 196, 228, 305, 305, 404, 452, 455, 459, 520, 570, 672, 698, 789]}, "(0, 0, ζ)": {"ζ = 0": [0, 0, 0, 102, 147, 184, 227, 259, 351, 371, 447, 453, 543, 551, 626, 660, 673, 764], "ζ = 1/8*": [38, 50, 100, 121, 178, 187, 217, 248, 342, 365, 458, 473, 545, 547, 623, 659, 670, 761], "ζ = 1/4*": [75, 92, 165, 185, 191, 203, 225, 239, 323, 348, 482, 513, 531, 558, 616, 657, 663, 751], "ζ = 3/8*": [108, 111, 171, 209, 215, 217, 244, 295, 301, 320, 504, 517, 544, 569, 604, 654, 656, 737], "ζ = 1/2": [112, 133, 146, 218, 219, 248, 265, 290, 296, 318, 511, 512, 555, 579, 589, 649, 660, 729]}}, "density_of_states": {"bin_width_cm-1": 50, "percent_of_modes": [0, 4, 12, 11, 10, 8, 8, 2, 2, 10, 10, 6, 3, 7, 4, 4, 0]}, "mean_frequency_cm-1": 377, "mean_frequency_by_element_cm-1": {"In": 181, "Sb": 234, "O": 461}, "debye_temperature_of_the_mean_frequency_K": 723, "widest_gap_cm-1": 0, "zero_point_energy_meV_per_atom": 70.1, "vibrational_free_energy_meV_per_atom": {"50 K": 70, "100 K": 69, "200 K": 60, "298 K": 45, "600 K": -38, "1000 K": -203}, "vibrational_entropy_J_per_K_mol_atoms": {"50 K": 1.0, "100 K": 4.3, "200 K": 11.9, "298 K": 18.5, "600 K": 33.2, "1000 K": 45.3}, "isochoric_heat_capacity_J_per_K_mol_atoms": {"50 K": 2.6, "100 K": 7.5, "200 K": 14.5, "298 K": 18.6, "600 K": 22.9, "1000 K": 24.2}, "isochoric_specific_heat_at_298_K_J_per_g_K": 0.371, "mean_on_site_force_constant_N_per_m": {"In": 293, "Sb": 538, "O": 235}, "rms_displacement_along_one_axis_at_298_K_Å": {"In": 0.062, "Sb": 0.055, "O": 0.079}, "rms_displacement_along_one_axis_at_0_K_Å": {"In": 0.032, "Sb": 0.029, "O": 0.055}, "rms_displacement_by_axis_at_298_K_Å": {"In": {"a": 0.064, "b": 0.07, "c": 0.052}, "Sb": {"a": 0.05, "b": 0.064, "c": 0.048}, "O": {"a": 0.077, "b": 0.092, "c": 0.065}}}, "ground_state": {"method": "r²SCAN", "program": "dft", "energy_above_hull_meV_per_atom": 24, "magnetic_order": "none"}, "notes_on_the_results": {"notes": ["The zone's boundary is listed only where a wave doubles the cell. The softest mode there has 43% of its kinetic energy on In, 43% on Sb and 14% on O, and moves the atoms mostly along a.", "The spectrum has no gap wider than 6 cm⁻¹.", "The remaining notes are on the crystal's structure and ground state.", "The crystal lies 24 meV per atom above another structure of this formula, one from Alexandria in space group P2_1/c."]}, "run_times": {"this_property": ["r²SCAN single point, 9 runs (6 atoms, 432 k-points): 14 to 27 s each on 4 vCPUs (Intel Xeon), summing to 3.7 min.", "r²SCAN single point, 35 runs: from 5 s (12 atoms, 216 k-points) to 35 s (24 atoms, 108 k-points) on 16 vCPUs, summing to 9.1 min.", "r²SCAN DFPT permittivity and Born charges with their ground state (6 atoms, 300 k-points, further k-points of its own for the field's response): 13 s on 16 vCPUs (AMD EPYC).", "phonopy, phonon spectrum and thermal properties from given force constants (6 atoms): 2 s on 4 vCPUs (AMD EPYC).", "phonopy, phonon density of states from given force constants (6 atoms): 1 s on 4 vCPUs (AMD EPYC).", "phonopy, phonon dispersion from given force constants (6 atoms): 1 s on 4 vCPUs (AMD EPYC).", "Together these used 2.7 vCPU-hours."]}}